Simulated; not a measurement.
{"formula": "YScGe2O7", "space_group": "C2", "property": "band gap", "method": {"name": "HSE06, without phonons or spin–orbit coupling, but for the values that name the coupling", "program": "dft"}, "structure": {"cell": {"a": 6.824, "b": 8.824, "c": 4.885, "beta": 101.49}, "sites": [["Y", "2a", 0, 0, 0], ["Sc", "2a", 0, 0.6088, 0], ["Ge", "4c", 0.2279, 0.292, 0.4137], ["O", "2b", 0, 0.2335, 0.5], ["O", "4c", 0.1023, 0.7995, 0.2692], ["O", "4c", 0.214, 0.4584, 0.2174], ["O", "4c", 0.2384, 0.6359, 0.7938]], "relaxed_in": "r²SCAN", "starting_structure": "a calculated one from the Alexandria database"}, "values": {"band_gap_eV": 5.95, "gap_type": "direct", "valence_top_at": "Γ", "conduction_bottom_at": "Γ", "least_direct_gap_eV": 5.95, "band_gap_with_spin_orbit_eV": 5.95}, "ground_state": {"method": "r²SCAN", "program": "dft", "energy_above_hull_meV_per_atom": 7, "band_gap_eV": 4.82, "magnetic_order": "none"}, "notes_on_the_results": {"notes": ["Spin–orbit coupling doesn't change the gap in r²SCAN on this structure, and so is taken not to change HSE06's."], "on_the_method": {"known_error": "In our tests on crystals other than halides to which it gave 4 to 6 eV, HSE06 missed 14 measured band gaps by 0.4 eV on average, nearly always too narrow, and 28 edges of absorption by as much, either way."}}, "run_times": {"this_property": ["HSE06 single point with band energies (11 atoms, 36 k-points, bands at 4 k-points): 14 s on 16 vCPUs (AMD EPYC).", "r²SCAN+SOC single point with band energies (11 atoms, 75 k-points, with a search for the band edges over many further k-points): 22 s on 16 vCPUs (AMD EPYC).", "Together these used 9.6 vCPU-minutes.", "Of these, the runs added for a study of the band edges with spin–orbit coupling (methods run: r²SCAN+SOC) used 5.9 vCPU-minutes.", "A calculation may also rest on runs that weren't added for it."]}}